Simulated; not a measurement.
{"formula": "Zn5In", "space_group": "Cmmm", "property": "relaxed structure and formation energy", "method": {"name": "r²SCAN", "program": "dft", "known_error": "On alloys and other crystals with few anions or none in our tests, it missed measured formation enthalpies by 0.05 eV per atom and volumes by 1.5% on average. Its competing phases and elements may have used any of our builds. Put on one zero, their energies agreed within 0.13 meV per atom in nine of ten, but about one magnetic run in fifty ended in another state."}, "notes": ["A learned potential took the relaxation's first steps, and DFT finished it. No distortion of lower symmetry was looked for, except any that an order of spins or orbitals brings, so the crystal may be unstable against one.", "The hull is built from a list of measured and predicted phases of these elements, in the same method. Most of those were relaxed by a learned potential and then loosely by DFT, which in a few left the potential's cell as it was.", "The states at the Fermi level are averaged over about 0.1 eV.", "A label such as Zn1 counts that element's sites, in the structure's order.", "The formation energy is relative to hcp Zn and tetragonal In.", "Our list of phases has no other structure of this formula, so none was compared."], "values": {"formation_energy_eV_per_atom": 0.091, "energy_above_hull_meV_per_atom": 94, "cohesive_energy_eV_per_atom": 1.54, "band_gap_eV": 0.0, "states_at_fermi_level_per_eV_per_atom": 0.3, "unenhanced_sommerfeld_coefficient_mJ_per_K2_per_mol_of_atoms": 0.72, "density_g_per_cm3": 7.52, "volume_Å3_per_atom": 16.25, "magnetic_order": "none", "dimensions_of_bonding": 3, "is_polar": false, "nearest_neighbours_Å": {"Zn–Zn": 2.68, "Zn–In": 2.85}, "neighbours": {"Zn1": "4 In at 2.85 Å and 8 Zn at 2.92 Å [cuboctahedron]", "Zn2": "10 Zn at 2.68 to 2.92 Å and 2 In at 2.92 Å [cuboctahedron]", "Zn3": "10 Zn at 2.69 to 2.92 Å and 2 In at 2.91 Å [cuboctahedron]", "In": "12 Zn (4 at 2.85, 4 at 2.91 and 4 at 2.92 Å) [cuboctahedron]"}, "lowest_mixture_of_other_formulas": [{"formula": "Zn", "share_of_atoms": 0.75}, {"formula": "ZnIn2", "space_group": "Fm-3m", "share_of_atoms": 0.25, "formation_energy_eV_per_atom": -0.011, "structure_is_from": "Alexandria"}], "energy_above_that_mixture_meV_per_atom": 94}, "structure": {"cell": {"a": 4.016, "b": 12.024, "c": 4.038}, "sites": [["Zn", "2a", 0, 0, 0], ["Zn", "4i", 0, 0.324, 0], ["Zn", "4j", 0, 0.1753, 0.5], ["In", "2c", 0.5, 0, 0.5]], "relaxed_in": "r²SCAN", "before_relaxation": {"source": "a calculated one from the Alexandria database", "space_group": "Cmmm", "cell": {"a": 4.097, "b": 12.159, "c": 4.12}, "sites": [["Zn", "2a", 0, 0, 0], ["Zn", "4i", 0, 0.3244, 0], ["Zn", "4j", 0, 0.1752, 0.5], ["In", "2c", 0.5, 0, 0.5]]}}, "notes_on_the_results": {"notes": ["No lower state came from starting with parallel spins."]}, "run_times": {"relaxation_and_ground_state": ["The learned potential PET-MAD, first guess at the structure, which DFT may not use (6 atoms): 7 s on 4 vCPUs (AMD EPYC).", "r²SCAN single point, 5 runs (6 atoms): from 9 s (120 k-points, spin-polarised) to 14 s (864 k-points) on 4 vCPUs (Intel Xeon), summing to 57 s.", "r²SCAN relaxation (6 atoms, 378 k-points, 8 steps): 25 s on 4 vCPUs (Intel Xeon).", "r²SCAN relaxation (6 atoms, 864 k-points, 5 steps): 13 s on 16 vCPUs (Intel Xeon).", "r²SCAN single point with band energies (6 atoms, 480 k-points, bands at 358 k-points): 11 s on 16 vCPUs (Intel Xeon).", "Together these used 12 vCPU-minutes."]}}